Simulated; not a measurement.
{"formula": "Ni2IrGa3", "space_group": "P4/mmm", "property": "orbital make-up of the electronic states", "method": {"name": "r²SCAN, with Löwdin's projections of the states", "program": "our DFT code", "known_error": "In our tests on 61 crystals, our DFT code and VASP agreed within 0.05 eV on a centre and 1 point on a share nine times in ten, but another choice of orbitals often changes a share by 10 to 60% of itself, and typically moves a centre by 0.1 eV, or by 0.3 for an early metal's d and 0.7 for a metal's p."}, "notes": ["Our DFT code projects the states on free atoms' orbitals, made orthogonal by Löwdin's method, and our own script averages over energy, so counts and shares are approximate.", "A shell's centre is the mean energy of the middle 80% of its filled states, over all its element's atoms, and its marks are the means around their 10% and 90% points. Its count includes its share of the bonds, so a formally empty shell has one too.", "Energies are from the Fermi level, and states are counted down to −12 eV, or −17 for Ga 4s and Ga 4p. A shell may have gaps between its marks, so its centre is a mean and needn't be a level. Weight in a distant band can pull a mark far out, and the centre too.", "Densities of states are of both spins, and are converged to about 5%, except beside narrow peaks and in dips. Those at the Fermi level are averaged over about 0.1 eV, so beside a steep edge they take in its tail.", "The rest of the states lies in shells that aren't named, such as most elements' outer s, or in no orbital, as between the atoms. Most metals' empty p shells aren't projected on, so their neighbours' counts and shares take in part of that weight.", "These states are calculated without spin–orbit coupling, which would split Ir 5d."], "values": {"filled_shells": {"Ni 3d": {"electrons_per_atom": 8.9, "centre_eV": -2.19, "lower_mark_eV": -3.9, "upper_mark_eV": -1.0}, "Ir 5d": {"electrons_per_atom": 8.1, "centre_eV": -3.42, "lower_mark_eV": -6.4, "upper_mark_eV": -1.4}, "Ga 4s": {"electrons_per_atom": 1.0, "centre_eV": -8.16, "lower_mark_eV": -11.1, "upper_mark_eV": -4.5}, "Ga 4p": {"electrons_per_atom": 2.3, "centre_eV": -5.01, "lower_mark_eV": -9.5, "upper_mark_eV": -1.5}}, "states_at_the_fermi_level_per_eV_per_atom": 0.35, "mean_states_per_eV_per_atom_in_ranges_from_the_fermi_level": {"−1.5 to 0 eV": 0.54, "−0.3 to 0 eV": 0.47, "0 to 0.3 eV": 0.3, "0 to 1.5 eV": 0.32}, "shares_at_the_fermi_level_percent": {"Ni 3d": 47, "Ga 4p": 26, "Ir 5d": 14, "Ga 4s": 6, "the rest": 7}, "states_at_the_fermi_level_per_eV_per_atom_of_its_element": {"Ni 3d": 0.49, "Ir 5d": 0.28, "Ga 4s": 0.039, "Ga 4p": 0.18}}, "structure": {"cell": {"a": 2.939, "c": 8.737}, "sites": [["Ni", "2g", 0, 0, 0.3392], ["Ir", "1a", 0, 0, 0], ["Ga", "1d", 0.5, 0.5, 0.5], ["Ga", "2h", 0.5, 0.5, 0.1816]], "relaxed_in": "r²SCAN", "starting_structure": "a calculated one from the Alexandria database"}, "ground_state": {"method": "r²SCAN", "program": "our DFT code", "energy_above_hull_meV_per_atom": 56, "magnetic_order": "none"}, "notes_on_the_results": {"notes": ["Within 1.5 eV of the Fermi level the density of states, per eV and atom and averaged over about 0.1 eV, is highest (1.40) at the lower end of that range. Within 1.5 eV of the Fermi level it is lowest (0.26) at +0.35 eV."]}, "run_times": {"this_property": ["Our DFT code, r²SCAN single point with density of states (6 atoms, 576 k-points, 3,872-point k-mesh for the density of states): 31 s on 4 vCPUs (AMD EPYC)."]}}